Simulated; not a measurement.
{"formula": "Mg2Ge3O8", "space_group": "C2/m", "property": "point defect", "of": {"defect": "Ge on Mg's site"}, "method": {"name": "DD-RSH-CAM supercell at one k-point, with the atoms held where r²SCAN left them after a search in PBEsol, and corrected for its size", "program": "VASP 6.6.1, with our DFT code for the band gap and the permittivities, and pydefect 0.10.1 for the correction", "known_error": "This sort of defect wasn't checked systematically, but donors' levels deeper than 0.1 eV were 0.4 eV from measured ones on average, and anion vacancies' 0.2 eV."}, "notes": ["Charges from +2 to 0 were calculated, in a supercell of 78 atoms whose images lie 9.8 Å apart. There, at one mean-value k-point, away from Γ, VASP relaxed eleven defect structures with PBEsol, and then, with r²SCAN, the best at each charge that the defect held. A relaxation stops, often at its first step in the second functional, once it is predicted to gain under 4 meV more in the first or 8 meV in the second, and that gain is counted. One that runs out of steps may have up to 50 meV left. The size correction (after Kumagai and Oba) uses a static permittivity of 7.5 to 10.8 by axis.", "Only the nearest neighbours are listed, so longer bonds may be left out.", "In our tests on nine oxides of Zn, Cd or main-group metals, DD-RSH-CAM's gap was always wider than the measured one, by 0.7 eV on average. So this gap may be too wide, and levels may lie nearer one edge or both than is given.", "The remaining notes are on the crystal's structure and ground state.", "The gap in r²SCAN is typically 20 to 30% too narrow, by our tests."], "caution": "Some of these results are doubtful; see the notes after them.", "values": {"host_band_gap_eV": 7.21, "stable_charges": [2, 0], "further_charges_may_be_stable": true, "transition_levels": [{"charges": "+2/0", "above_valence_band_eV": 4.92, "below_conduction_band_eV": 2.29}]}, "structure": {"cell": {"a": 9.912, "b": 5.691, "c": 4.882, "beta": 102.67}, "sites": [["Mg", "4i", 0.2874, 0, 0.8953], ["Ge", "2a", 0, 0, 0], ["Ge", "4h", 0, 0.2603, 0.5], ["O", "4i", 0.0999, 0, 0.3728], ["O", "4i", 0.3946, 0, 0.5992], ["O", "8j", 0.1135, 0.2262, 0.8697]], "relaxed_in": "r²SCAN", "starting_structure": "a calculated one from the Alexandria database"}, "ground_state": {"method": "r²SCAN", "program": "our DFT code", "energy_above_hull_meV_per_atom": 37, "magnetic_order": "none"}, "notes_on_the_results": {"notes": ["VASP then ran DD-RSH-CAM on three of the defect's structures and on the perfect cell, with the atoms held. Those are the states that were stable in r²SCAN or might become so, and the hybrid hasn't tested any other charge. The valence-band top is the perfect cell's highest level, moved by r²SCAN's step from its k-point to the true top, and the gap of 7.2 eV is DD-RSH-CAM's by our DFT code. DD-RSH-CAM's share of exact exchange falls from 100% at short range to 30% at long range, which is the inverse of the crystal's electronic permittivity, and is half way between at 0.3 Å.", "As the Fermi level rises through the gap, the defect's charge goes from +2 to 0. (+2/0) lies 4.92 eV above the valence-band top and 2.29 eV below the conduction-band bottom. It takes more than one electron at once (negative U), and there the charge +1 lies 0.34 eV higher. No negative state was found to be stable in the gap.", "Counting from the valence-band top, the study from r²SCAN's energies, in HSE06's gap of 5.3 eV, has (+2/0) at 3.59 eV. That puts (+2/0) 1.73 eV below HSE06's conduction-band bottom.", "At a charge of +2, it has 5 O at 1.83 to 1.97 Å, where Mg had 5 O at 1.97 to 2.13 Å. At a charge of 0, it has 5 O at 1.98 to 2.41 Å, where Mg had 5 O at 1.97 to 2.13 Å.", "At a charge of +2, DD-RSH-CAM leaves a force of 1.1 eV/Å, net of any in the perfect cell, on an atom, so that state might gain up to some tenths of an eV by relaxing.", "No run was made at a negative charge, since the search stops where PBEsol shows no level of the defect's own for more electrons, so such a state isn't ruled out."]}, "run_times": {"this_property": ["Our DFT code, r²SCAN DFPT permittivity and Born charges with their ground state (13 atoms, 64 k-points, further k-points of its own for the field's response): 11 s on 16 vCPUs (AMD EPYC).", "Our DFT code, RPA@r²SCAN dielectric matrix at one q-point with its ground state (13 atoms, 6 k-points, 1,206 empty bands, 150 eV screening cutoff): 22 s on 16 vCPUs (AMD EPYC).", "Our DFT code, DD-RSH-CAM single point (13 atoms, 48 k-points): 33 s on 16 vCPUs (AMD EPYC).", "Our DFT code, DD-RSH-CAM's screened stand-in single point with band energies (13 atoms, 48 k-points, bands at 1 k-point): 42 s on 16 vCPUs (AMD EPYC).", "Our DFT code, r²SCAN single point (13 atoms, 64 k-points): 5 s on 4 vCPUs (AMD EPYC 9R45).", "Our DFT code, HSE06 single point with band energies (13 atoms, 48 k-points, bands at 1 k-point): 29 s on 16 vCPUs (AMD EPYC).", "Our DFT code, r²SCAN single point with band energies (13 atoms, 150 k-points, bands at 4 k-points): 8 s on 4 vCPUs (Intel Xeon Platinum 8488C).", "Our DFT code, r²SCAN DFPT Γ-point phonons, permittivity and Born charges with their ground state (13 atoms, 64 k-points, further k-points of its own for the field's response): 82 s on 4 vCPUs (Intel Xeon Platinum 8259CL).", "pydefect, finite-size charge corrections, 10 runs: 2 to 3 s each on 4 vCPUs (AMD EPYC), summing to 24 s.", "Its runs, timed or not, include those on the perfect crystal, and the semilocal search for the defect's structures."]}}